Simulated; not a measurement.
{"material": "amorphous C₇₈H₂₂ at 1.854 g/cm³", "nominal_atomic_percent": {"C": 78.0, "H": 22.0}, "how_its_cells_were_made": "Learned potentials (NEPs) cooled 6 melts of about 118 atoms (starting temperature 4000 K) at 140 K/ps, at the stated density. Of several coolings of each, the amorphous one of lowest energy was annealed by the learned potential PET-MAD. The amorphous ones were 4 from NEP89. VASP, in r²SCAN+rVV10 without spin, then relaxed each glass's atoms at 0 K. Springs hindered gas molecules from forming while it was hot. The density is an input. So fast a quench leaves far more dangling bonds than a real film has, and the composition may really crystallise or unmix.", "cell": "Number 1 of 4. One cell's values scatter about the glass's.", "atoms_in_the_cell": {"C": 92, "H": 26}, "structure": {"method": "A learned potential's quench, last relaxed in r²SCAN+rVV10 by our DFT code.", "cubic_cell_side_angstrom": 10.044, "positions_angstrom": {"C": [[9.79, 0.75, 8.17], [2.41, 7.22, 6.99], [0.15, 1.85, 1.09], [6.86, 4.46, 1.83], [6.98, 5.4, 0.74], [0.9, 7.39, 2.8], [6.95, 0.89, 7.99], [2.16, 4.16, 7.47], [6.06, 3.64, 7.76], [2.08, 8.33, 7.96], [9.31, 4.01, 5.2], [9.88, 0.94, 4.79], [2.13, 2.06, 5.26], [1.13, 0.44, 8.32], [3.76, 9.4, 9.34], [1.32, 5.29, 0.94], [4.08, 2.81, 6.55], [2.52, 6.1, 4.78], [7.03, 6.55, 5.64], [3.65, 6.88, 4.56], [6.97, 6.8, 0.72], [0.04, 0.89, 3.3], [5.35, 2.58, 7.15], [1.81, 0.76, 9.47], [3.01, 5.97, 8.82], [5.88, 1.28, 7.15], [9.77, 2.54, 9.9], [1.12, 0.9, 0.74], [2.63, 4.62, 4.42], [3.93, 8.29, 5.03], [5.51, 9.88, 2.32], [1.69, 7.52, 1.67], [3.44, 4.05, 6.86], [4.25, 5.17, 7.17], [2.67, 8.35, 9.49], [0.9, 8.53, 3.7], [1.21, 8.35, 5.06], [3.01, 6.9, 9.91], [8.54, 3.78, 3.94], [7.78, 3.38, 1.75], [7.57, 7.38, 6.67], [5.27, 0.3, 6.38], [5.34, 8.26, 5.29], [2.06, 6.47, 0.9], [7.33, 4.5, 4.1], [8.64, 2.96, 2.77], [9.09, 1.67, 8.9], [1.37, 9.87, 1.59], [9.86, 3.88, 7.95], [0.25, 6.16, 2.95], [0.4, 5.18, 1.99], [3.44, 6.35, 7.52], [4.98, 5.07, 3.63], [1.75, 9.6, 5.79], [6.36, 9.09, 1.65], [7.25, 9.48, 8.16], [6.41, 7.61, 1.86], [1.26, 0.96, 5.31], [7.73, 1.95, 8.47], [3.42, 1.79, 5.88], [5.91, 7.03, 4.95], [1.77, 3.5, 4.84], [1.75, 7.12, 5.71], [8.35, 4.39, 6.18], [0.79, 9.8, 2.88], [9.66, 1.9, 2.41], [3.24, 9.43, 5.44], [5.51, 4.95, 7.73], [0.86, 3.93, 7.0], [4.04, 1.84, 9.79], [4.91, 6.28, 4.3], [2.24, 4.8, 8.78], [5.93, 9.13, 6.18], [8.66, 6.9, 7.49], [7.4, 3.31, 8.14], [3.89, 2.95, 2.96], [7.56, 7.49, 9.65], [8.57, 6.85, 8.83], [6.34, 4.68, 3.15], [0.58, 3.83, 5.6], [2.21, 8.76, 1.08], [1.31, 4.51, 9.79], [7.0, 8.66, 6.98], [0.22, 3.65, 9.34], [3.83, 4.27, 3.63], [7.19, 5.01, 5.5], [4.0, 0.51, 5.83], [7.31, 9.7, 0.67], [3.28, 0.6, 9.49], [1.66, 9.48, 7.37], [7.39, 8.89, 9.44], [8.54, 4.02, 7.53]], "H": [[9.52, 6.45, 7.0], [8.32, 9.72, 1.1], [5.52, 0.9, 2.16], [3.82, 2.64, 9.08], [9.83, 4.31, 2.02], [7.03, 0.69, 0.48], [5.12, 1.68, 9.84], [3.69, 2.21, 0.71], [4.25, 2.16, 3.62], [4.81, 9.48, 3.04], [7.95, 3.02, 0.75], [3.24, 8.93, 1.43], [7.43, 4.95, 9.9], [6.08, 5.78, 8.12], [7.06, 7.4, 2.73], [4.59, 3.0, 2.13], [4.03, 6.91, 0.29], [9.33, 6.31, 9.39], [9.63, 6.02, 3.79], [9.28, 0.26, 7.36], [9.39, 0.02, 5.13], [5.43, 7.25, 2.16], [6.23, 4.63, 5.83], [2.91, 2.64, 2.59], [9.28, 1.78, 5.12], [4.81, 9.14, 9.27]]}}, "density": {"method": "It's an input.", "g_per_cm3": 1.85}, "pressure": {"method": "The static pressure at that density, in r²SCAN+rVV10 by our DFT code.", "known_error": "It was within 1.5 GPa of VASP's in 19 films. It depends on the quench, and isn't a prediction of a deposited film's stress.", "gpa": 0.4}, "thermal_conductivity": {"method": "Calculated by the harmonic theory of Allen and Feldman, in r²SCAN+rVV10 without spin, by our plane-wave PAW DFT code. That relaxed the cell's atoms again at its volume, to 0.003 eV/Å, and found its force constants by perturbation theory, at 500 eV and the k-point (¼, ¼, ¼). They were interpolated to 4×4×4 wavevectors. The long-ranged forces of the Born charges are left out in this cell, where the filled and empty levels at that k-point, which may be a defect's, lie within 0.5 eV, and the levels there are smeared by 0.05 eV. A mode's diffusivity sums its couplings to the others by the heat flux, and we gave that sum's delta function a Gaussian's standard deviation of 2.6 meV, which is four spacings of the lower half of the modes. The modes have Bose–Einstein statistics, and the structure is frozen at every temperature. Anharmonicity, the long free paths of sound waves, any electrons' heat and a film's interfaces are left out.", "known_error": "It failed its check, and can read far too low. For 17 films of silicon nitride, silicon and carbon at room temperature, it gave a median 0.7 of the measured value, and 0.4 to 1.0 for eight in ten. It told them apart no better than one constant does. Hydrogenated silicon came out at a third of the measured value, and a bulk diamond-like carbon at under a tenth. Three carbon films read 0.8 to 1.5 at room temperature, and 0.4 to 0.9 at 100 K.", "at_300_k_w_per_m_k": 1.17, "along_x_y_and_z_at_300_k_w_per_m_k": [0.996, 1.48, 1.04], "by_temperature_w_per_m_k": {"100 K": 0.329, "150 K": 0.562, "200 K": 0.79, "250 K": 0.995, "300 K": 1.17, "400 K": 1.44, "500 K": 1.63, "600 K": 1.76}}, "notes_on_the_results": {"remarks": ["2 of the 6 melts ended with crystallites or stacked layers, and are left out."]}, "run_times": ["r²SCAN+rVV10 relaxation, perturbation theory and Allen–Feldman sums in our DFT code (118 atoms): 486 s on 16 vCPUs (AMD EPYC)."]}